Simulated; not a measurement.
{"formula": "HfTiNbPt", "space_group": "P4mm", "property": "relaxed structure and formation energy", "method": {"name": "r²SCAN", "program": "dft", "known_error": "On alloys and other crystals with few anions or none in our tests, it missed measured formation enthalpies by 0.05 eV per atom and volumes by 1.5% on average. Its competing phases and elements may have used any of our builds. Put on one zero, their energies agreed within 0.13 meV per atom in nine of ten, but about one magnetic run in fifty ended in another state."}, "notes": ["A learned potential took the relaxation's first steps, and DFT finished it. No distortion of lower symmetry was looked for, except any that an order of spins or orbitals brings, so the crystal may be unstable against one.", "The values with spin–orbit coupling rest on a further run, with no atom moved. All the others leave it out.", "The hull is built from a list of measured and predicted phases of these elements, in the same method. Most of those were relaxed by a learned potential and then loosely by DFT, which in a few left the potential's cell as it was.", "In our tests the cohesive energies of 22 transition metals missed by 0.4 eV per atom on average, and a compound carries its elements' errors in proportion.", "The states at the Fermi level are averaged over about 0.1 eV.", "Our list of phases has no other structure of this formula, so none was compared."], "structure": {"cell": {"a": 3.282, "c": 6.536}, "sites": [["Hf", "1a", 0, 0, 0], ["Ti", "1a", 0, 0, 0.4903], ["Nb", "1b", 0.5, 0.5, 0.7292], ["Pt", "1b", 0.5, 0.5, 0.25]], "relaxed_in": "r²SCAN", "before_relaxation": {"source": "a calculated one from the Alexandria database", "space_group": "P4mm", "cell": {"a": 3.296, "c": 6.548}, "sites": [["Hf", "1a", 0, 0, 0], ["Ti", "1a", 0, 0, 0.4942], ["Nb", "1b", 0.5, 0.5, 0.7302], ["Pt", "1b", 0.5, 0.5, 0.2508]]}}, "values": {"formation_energy_eV_per_atom": -0.558, "energy_above_hull_meV_per_atom": 108, "cohesive_energy_eV_per_atom": 6.35, "band_gap_eV": 0.0, "states_at_fermi_level_per_eV_per_atom": 0.77, "unenhanced_sommerfeld_coefficient_mJ_per_K2_per_mol_of_atoms": 1.82, "density_g_per_cm3": 12.13, "volume_Å3_per_atom": 17.6, "magnetic_order": "none", "formation_energy_with_spin_orbit_eV_per_atom": -0.554, "band_gap_with_spin_orbit_eV": 0.0, "states_at_fermi_level_with_spin_orbit_per_eV_per_atom": 0.79, "dimensions_of_bonding": 3, "is_polar": true, "nearest_neighbours_Å": {"Ti–Nb": 2.8, "Ti–Pt": 2.8, "Hf–Pt": 2.84}, "neighbours": {"Hf": "4 Pt at 2.84 Å, 4 Nb at 2.92 Å, 2 Ti at 3.20 and 3.33 Å and 4 Hf at 3.28 Å", "Ti": "4 Nb at 2.80 Å, 4 Pt at 2.80 Å, 2 Hf at 3.20 and 3.33 Å and 4 Ti at 3.28 Å", "Nb": "4 Ti at 2.80 Å, 4 Hf at 2.92 Å, 1 Pt at 3.13 Å and 4 Nb at 3.28 Å", "Pt": "4 Ti at 2.80 Å, 4 Hf at 2.84 Å, 1 Nb at 3.13 Å and 4 Pt at 3.28 Å"}, "lowest_mixture_of_other_formulas": [{"formula": "Hf3Ti2Pt3", "space_group": "P6_3/mcm", "share_of_atoms": 0.571, "formation_energy_eV_per_atom": -0.992, "structure_is_by_analogy": true}, {"formula": "Nb", "share_of_atoms": 0.25}, {"formula": "Ti3Pt", "space_group": "Pm-3n", "share_of_atoms": 0.143, "formation_energy_eV_per_atom": -0.694, "structure_is_from": "the Materials Project"}, {"formula": "Hf", "share_of_atoms": 0.036}], "energy_above_that_mixture_meV_per_atom": 108}, "notes_on_the_results": {"notes": ["The formation energy is relative to hcp Hf, ω-Ti (lower in r²SCAN than its usual form), bcc Nb and fcc Pt.", "No lower state came from starting with parallel or opposed spins."]}, "run_times": {"relaxation_and_ground_state": ["The learned potential PET-MAD, first guess at the structure, which DFT may not use (4 atoms): 9 s on 4 vCPUs (AMD EPYC).", "r²SCAN single point, 11 runs: from 9 s (4 atoms, 512 k-points, light settings) to 63 s (8 atoms, 256 k-points, spin-polarised, light settings) on 4 vCPUs (Intel Xeon), summing to 3.7 min.", "r²SCAN relaxation (4 atoms, 512 k-points, 5 steps): 17 s on 4 vCPUs (Intel Xeon).", "r²SCAN relaxation (4 atoms, 2,744 k-points, 6 steps): 10 s on 16 vCPUs (AMD EPYC).", "r²SCAN single point with band energies (4 atoms, 576 k-points, bands at 269 k-points): 23 s on 4 vCPUs (Intel Xeon).", "r²SCAN single point with density of states (4 atoms, 2,000 k-points): 28 s on 4 vCPUs (Intel Xeon).", "r²SCAN+SOC single point with density of states (4 atoms, 2,000 k-points): 15 s on 16 vCPUs (AMD EPYC).", "Together these used 27 vCPU-minutes."]}}